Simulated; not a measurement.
{"formula": "Sr4AsCl5", "space_group": "C2/m", "property": "orbital make-up of the electronic states", "method": {"name": "r²SCAN+rVV10, with Löwdin's projections of the states", "program": "our DFT code", "known_error": "In our tests on 61 crystals, our DFT code and VASP agreed within 0.05 eV on a centre and 1 point on a share nine times in ten, but another choice of orbitals often changes a share by 10 to 60% of itself, and typically moves a centre by 0.1 eV, or by 0.3 for an early metal's d and 0.7 for a metal's p."}, "notes": ["Our DFT code projects the states on free atoms' orbitals, made orthogonal by Löwdin's method, and our own script averages over energy, so counts and shares are approximate.", "A shell's centre is the mean energy of the middle 80% of its filled states, over all its element's atoms, and its marks are the means around their 10% and 90% points. Its count includes its share of the bonds, so a formally empty shell has one too.", "Energies are from the valence-band top, and states are counted down to −17 eV. A shell may have gaps between its marks, so its centre is a mean and needn't be a level. Weight in a distant band can pull a mark far out, and the centre too.", "The shares of the highest filled and the lowest empty state are means over any states that are degenerate with them. Those within 0.3 eV can differ, since a flatter band nearby can outweigh that state.", "The rest of the states lies in shells that aren't named, such as most elements' outer s, or in no orbital, as between the atoms. Most metals' empty p shells aren't projected on, so their neighbours' counts and shares take in part of that weight.", "The empty d shell of Sr is projected on for the shares, and not for the counts.", "The d shell of Sr is wide enough to take in part of the neighbours' states, so its weight in the filled states can be too high.", "The remaining notes are on the crystal's structure and ground state.", "The gap of a halide in r²SCAN+rVV10 is typically 25 to 35% too narrow, by our tests."], "values": {"filled_shells": {"As 4s": {"electrons_per_atom": 1.8, "centre_eV": -8.77, "lower_mark_eV": -8.9, "upper_mark_eV": -8.6}, "As 4p": {"electrons_per_atom": 5.0, "centre_eV": -0.62, "lower_mark_eV": -1.1, "upper_mark_eV": -0.2}, "Cl 3p": {"electrons_per_atom": 5.8, "centre_eV": -4.35, "lower_mark_eV": -5.0, "upper_mark_eV": -3.6}}, "shares_within_0.3_eV_of_the_valence_band_top_percent": {"As 4p": 70, "Sr 4d": 24, "Cl 3p": 3, "the rest": 3}, "shares_within_0.3_eV_of_the_conduction_band_bottom_percent": {"Sr 4d": 84, "Cl 3p": 4, "the rest": 11}, "shares_of_the_highest_filled_state_percent": {"As 4p": 72, "Sr 4d": 26, "Cl 3p": 1, "the rest": 1}, "shares_of_the_lowest_empty_state_percent": {"Sr 4d": 90, "Cl 3p": 2, "the rest": 7}}, "structure": {"cell": {"a": 18.401, "b": 4.454, "c": 7.586, "beta": 96.84}, "sites": [["Sr", "4i", 0.1473, 0, 0.8501], ["Sr", "4i", 0.4476, 0, 0.7351], ["As", "2a", 0, 0, 0], ["Cl", "2c", 0, 0, 0.5], ["Cl", "4i", 0.31, 0, 0.8923], ["Cl", "4i", 0.3505, 0, 0.3909]], "relaxed_in": "r²SCAN+rVV10", "starting_structure": "a calculated one from the Alexandria database"}, "ground_state": {"method": "r²SCAN+rVV10", "program": "our DFT code", "energy_above_hull_meV_per_atom": 48, "magnetic_order": "none"}, "run_times": {"this_property": ["Our DFT code, r²SCAN+rVV10 single point with density of states, 2 runs (10 atoms, 144 k-points, 1,352-point k-mesh for the density of states): 54 to 73 s each on 16 vCPUs (Intel Xeon).", "Of these, the runs added for the analysis of the shells (methods run: r²SCAN+rVV10) used 19 vCPU-minutes.", "Of these, the runs added for the analysis of the band edges (methods run: r²SCAN+rVV10) used 14 vCPU-minutes.", "A calculation may also rest on runs that weren't added for it."]}}